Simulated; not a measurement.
{"formula": "Ga2S3", "space_group": "Cc", "property": "phonon spectrum", "method": {"name": "harmonic phonons by finite displacements in r²SCAN", "program": "The DFT code for the forces and phonopy 4.13 for the dynamical matrices, with our own scripts for the force constants, their interpolation and the sums", "known_error": "In our tests of r²SCAN on insulators without moments, the highest optical frequency at Γ, without any longitudinal shift, was typically 1.3% from the measured one (91 crystals) and the entropy at 298 K 1.2% (62), with nine in ten within about 6 and 4%, but one soft polar mode was 30% too low. Those tests had phonopy's usual interpolation, and not this one, which hasn't been tested against measurement. It's least sure for the softest sound waves, which it can make too stiff or too soft, and so for the displacements, above all in layers, chains or molecules."}, "notes": ["The force constants are from frozen waves at 6 distinct wavevectors, on a superlattice that is at least 12 Å across.", "The LO–TO splitting is from Born charges and ε∞ found by perturbation theory with r²SCAN.", "The optical frequencies at Γ are without the shift of the longitudinal modes.", "The sums over the modes are given whether or not the crystal survives to each temperature, and leave out anharmonicity and thermal expansion.", "An instability between the calculated wavevectors could be missed, as could a weak one to a uniform strain.", "The Debye temperature is that of a Debye spectrum with the same mean frequency, and can lie far from the usual one, which rests on the sound waves.", "Wavevectors q are in the reciprocal axes of the conventional cell. After ≡ comes the shortest equivalent one.", "The remaining notes are on the crystal's structure and ground state.", "A crystal with this formula and space group has been made, but this one began from another, predicted structure, and needn't have the same arrangement of atoms.", "The gap in r²SCAN is typically 20 to 30% too narrow, by our tests."], "values": {"has_imaginary_modes": false, "highest_frequency_cm-1": 429, "optical_frequencies_at_gamma_cm-1": [74, 81, 105, 110, 122, 123, 141, 148, 152, 155, 176, 230, 266, 272, 284, 308, 313, 319, 333, 339, 342, 343, 345, 383, 383, 401, 401], "highest_longitudinal_frequency_at_gamma_cm-1": 429, "frequencies_at_zone_boundary_cm-1": {"q = (1, 0, 0) ≡ (0, 1, 0)": [50, 62, 75, 86, 89, 97, 113, 117, 123, 123, 134, 141, 159, 166, 244, 268, 281, 283, 312, 313, 323, 336, 342, 343, 351, 356, 381, 389, 404, 413], "q = (1/2, 1/2, 0)": [51, 63, 85, 94, 100, 102, 116, 117, 122, 131, 142, 145, 149, 160, 238, 252, 275, 284, 310, 323, 328, 335, 338, 342, 349, 355, 384, 389, 406, 420], "q = (0, 0, 1/2)": [55, 55, 66, 66, 107, 107, 112, 112, 135, 135, 150, 150, 165, 165, 235, 235, 279, 279, 315, 315, 332, 332, 341, 341, 360, 360, 384, 384, 403, 403], "q = (1/2, 1/2, 1/2)": [71, 72, 79, 89, 91, 97, 112, 116, 119, 123, 132, 144, 160, 169, 241, 262, 273, 287, 314, 320, 321, 332, 338, 345, 346, 360, 385, 391, 404, 414], "q = (1, 0, 1/2) ≡ (0, 1, 1/2)": [72, 72, 92, 92, 102, 102, 116, 116, 130, 130, 138, 138, 156, 156, 251, 251, 269, 269, 318, 318, 331, 331, 341, 341, 354, 354, 389, 389, 407, 407]}, "dispersion_cm-1": {"(ζ, 0, 0)": {"ζ = 0": [0, 0, 0, 74, 81, 105, 112, 122, 123, 142, 148, 153, 156, 176, 230, 266, 272, 286, 309, 319, 330, 333, 340, 343, 345, 354, 383, 384, 401, 427], "ζ = 1/2*": [56, 60, 81, 91, 101, 107, 112, 116, 126, 129, 142, 146, 149, 162, 241, 250, 278, 282, 310, 322, 332, 333, 337, 341, 351, 353, 384, 388, 407, 419], "ζ = 1": [50, 62, 75, 86, 89, 97, 113, 117, 123, 123, 134, 141, 159, 166, 244, 268, 281, 283, 312, 313, 323, 336, 342, 343, 351, 356, 381, 389, 404, 413]}, "(0, ζ, 0)": {"ζ = 0": [0, 0, 0, 74, 81, 106, 110, 122, 123, 141, 152, 154, 155, 177, 230, 268, 272, 284, 308, 313, 329, 339, 340, 343, 345, 364, 383, 385, 401, 415], "ζ = 1/2*": [32, 49, 58, 74, 95, 102, 104, 112, 126, 134, 145, 149, 157, 171, 238, 268, 275, 286, 310, 313, 326, 337, 341, 343, 348, 360, 382, 387, 403, 414], "ζ = 1": [50, 62, 75, 86, 89, 97, 113, 117, 123, 123, 134, 141, 159, 166, 244, 268, 281, 283, 312, 313, 323, 336, 342, 343, 351, 356, 381, 389, 404, 413]}, "(0, 0, ζ)": {"ζ = 0": [0, 0, 0, 74, 82, 105, 112, 123, 130, 143, 148, 153, 156, 176, 231, 266, 272, 284, 313, 319, 333, 339, 339, 343, 345, 361, 383, 392, 401, 401], "ζ = 1/4*": [33, 36, 70, 72, 81, 105, 110, 120, 126, 144, 146, 155, 160, 172, 230, 253, 275, 283, 314, 318, 332, 335, 340, 342, 352, 362, 383, 389, 402, 402], "ζ = 1/2": [55, 55, 66, 66, 107, 107, 112, 112, 135, 135, 150, 150, 165, 165, 235, 235, 279, 279, 315, 315, 332, 332, 341, 341, 360, 360, 384, 384, 403, 403]}}, "density_of_states": {"bin_width_cm-1": 25, "percent_of_modes": [0, 1, 6, 9, 13, 10, 7, 0, 0, 4, 5, 5, 8, 14, 5, 7, 7, 0]}, "mean_frequency_cm-1": 230, "mean_frequency_by_element_cm-1": {"Ga": 180, "S": 263}, "debye_temperature_of_the_mean_frequency_K": 441, "widest_gap_cm-1": 52, "branch_groups": [{"branches": 14, "range_cm-1": [0, 177], "kinetic_energy_percent": {"Ga": 58, "S": 42}}, {"branches": 4, "range_cm-1": [229, 289], "kinetic_energy_percent": {"S": 66, "Ga": 34}}, {"branches": 8, "range_cm-1": [308, 364], "kinetic_energy_percent": {"S": 84, "Ga": 16}}, {"branches": 2, "range_cm-1": [381, 392], "kinetic_energy_percent": {"S": 64, "Ga": 36}}, {"branches": 2, "range_cm-1": [401, 429], "kinetic_energy_percent": {"S": 77, "Ga": 23}}], "zero_point_energy_meV_per_atom": 42.7, "vibrational_free_energy_meV_per_atom": {"50 K": 42, "100 K": 39, "200 K": 24, "298 K": 0, "600 K": -116, "1000 K": -329}, "vibrational_entropy_J_per_K_mol_atoms": {"50 K": 2.8, "100 K": 8.8, "200 K": 19.8, "298 K": 28.1, "600 K": 44.4, "1000 K": 56.9}, "isochoric_heat_capacity_J_per_K_mol_atoms": {"50 K": 5.6, "100 K": 12.1, "200 K": 19.4, "298 K": 22.1, "600 K": 24.2, "1000 K": 24.7}, "isochoric_specific_heat_at_298_K_J_per_g_K": 0.469, "mean_on_site_force_constant_N_per_m": {"Ga": 183, "S": 154}, "rms_displacement_along_one_axis_at_298_K_Å": {"Ga": 0.098, "S": 0.102}, "rms_displacement_along_one_axis_at_0_K_Å": {"Ga": 0.044, "S": 0.053}, "rms_displacement_by_axis_at_298_K_Å": {"Ga": {"a": 0.099, "b": 0.099, "c": 0.094}, "S": {"a": 0.101, "b": 0.101, "c": 0.104}}}, "measured": ["Measured: heat capacity 24.999 cal/(mol K), or 20.919 J/(K·mol of atoms) (298 K).", "Measured: heat capacity 24.999 cal/(mol K) (298 K).", "Measured: heat capacity 112.6 J/(mol K) (monoclinic ordered metal-deficient zinc blende, powder, 298 K, Tian-Calvet and relaxation calorimetry).", "Measured: highest zone-centre phonon 407 cm⁻¹ (powder, Raman scattering).", "Measured: highest zone-centre phonon 411 cm⁻¹ (powder, infrared spectroscopy).", "Measured: standard entropy 33.4 cal/(mol K) (298 K).", "Measured: standard entropy 139.75 J/(mol K), or 27.95 J/(K·mol of atoms) (298 K).", "Measured: standard entropy 142.8 J/(mol K) (monoclinic ordered metal-deficient zinc blende, powder, 298 K, integration of measured heat capacity).", "Measured on Ga2S3 (γ, F-43m): zone-centre LO phonon 10.8 THz (298 K, infrared reflectivity).", "Measured on Ga2S3 (γ, F-43m): zone-centre LO phonon 10.8 THz, or 360 cm⁻¹ (298 K, infrared reflectivity)."], "structure": {"cell": {"a": 6.416, "b": 11.271, "c": 6.377, "beta": 108.69}, "sites": [["Ga", "4a", 0, 0.0841, 0], ["Ga", "4a", 0.0325, 0.2531, 0.5038], ["S", "4a", 0.1381, 0.413, 0.3655], ["S", "4a", 0.1489, 0.251, 0.8872], ["S", "4a", 0.1527, 0.0795, 0.3826]], "relaxed_in": "r²SCAN", "starting_structure": "a calculated one from the Materials Project"}, "ground_state": {"method": "r²SCAN", "program": "dft", "energy_above_hull_meV_per_atom": 0, "magnetic_order": "none"}, "notes_on_the_results": {"notes": ["For the interpolation, each force constant, apart from the dipoles' part, which is summed by Ewald's method, is shared among its pair's periodic images, with weights that fall as the seventh power of their distance, and the shares are then adjusted to meet Born and Huang's conditions of rotational invariance and zero stress. That leaves the modes at the superlattice's own wavevectors as they were calculated.", "The zone's boundary is listed only where a wave doubles the cell. The softest mode there has 66% of its kinetic energy on Ga and 34% on S.", "The dispersion's lines are in the reciprocal axes of the conventional cell, and run from Γ up to the wave that doubles the primitive cell. A point with * is interpolated, which is least sure for the lowest branches, and can make a real mode imaginary, or an imaginary one real. At ζ = 0 the longitudinal modes have their shift for that direction."]}, "run_times": {"this_property": ["r²SCAN single point, 31 runs (10 atoms, 128 k-points): 18 to 36 s each on 4 vCPUs (AMD EPYC), summing to 13 min.", "r²SCAN single point, 107 runs (20 atoms, 64 k-points): 12 to 20 s each on 16 vCPUs (AMD EPYC), summing to 27 min.", "r²SCAN DFPT permittivity and Born charges with their ground state (10 atoms, 80 k-points, further k-points of its own for the field's response): 45 s on 16 vCPUs (AMD EPYC).", "phonopy, phonon spectrum and thermal properties from given force constants (10 atoms): 4 s on 4 vCPUs (AMD EPYC).", "phonopy, phonon spectrum and thermal properties from given force constants (10 atoms): 23 s on 1 vCPU (Intel Xeon).", "phonopy, phonon density of states from given force constants (10 atoms): 9 s on 1 vCPU (Intel Xeon).", "phonopy, phonon dispersion from given force constants (10 atoms): 1 s on 1 vCPU (Intel Xeon).", "Together these used 8.2 vCPU-hours."]}}